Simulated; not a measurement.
{"formula": "Na2Mg(CO3)2", "space_group": "R-3", "property": "dielectric response", "method": {"name": "r²SCAN perturbation theory, at 0 K", "program": "dft", "known_error": "In our tests against measurements, in r²SCAN, electronic permittivities of main-group and closed-shell compounds were typically 4% too high (65 crystals), and static ones under 20 were 4% off (85, mostly measured at room temperature)."}, "notes": ["The indices and the reflectance, at normal incidence, hold well below the gap and above the vibrations, and the polarisability is by Clausius and Mossotti's relation. A single permittivity is a mean over directions, and the single index and the reflectance follow from the mean electronic permittivity. The principal indices are listed lowest first, and the birefringence is their spread.", "Tensors have x along a and y in the plane of a and b, and a Born tensor is that of the atom at its site's listed position, with a row for each direction of the field.", "The listed frequencies are harmonic, at Γ and transverse, with each degenerate set given once. Stability away from Γ wasn't calculated.", "The remaining notes are on the crystal's structure and ground state.", "The gap in r²SCAN is typically 20 to 30% too narrow, by our tests."], "values": {"static_permittivity": 6.72, "electronic_permittivity": 2.41, "ionic_permittivity": 4.31, "refractive_index": 1.55, "principal_refractive_indices": [1.452, 1.601, 1.601], "birefringence": 0.149, "reflectance_below_the_gap": 0.047, "electronic_polarisability_Å3_per_formula_unit": 8.71, "static_permittivity_tensor": [[6.55, 0, 0], [0, 6.55, 0], [0, 0, 7.05]], "electronic_permittivity_tensor": [[2.56, 0, 0], [0, 2.56, 0], [0, 0, 2.11]], "born_charges_e": [{"site": "Na", "mean": 1.11, "tensor": [[1.11, 0, 0], [0, 1.11, 0], [0, 0, 1.1]]}, {"site": "Mg", "mean": 2.27, "tensor": [[2.42, -0.23, 0], [0.23, 2.42, 0], [0, 0, 1.98]]}, {"site": "C", "mean": 2.09, "tensor": [[2.92, 0.09, 0], [-0.09, 2.92, 0], [0, 0, 0.44]]}, {"site": "O", "mean": -1.45, "tensor": [[-1.8, -0.67, 0.08], [-0.69, -1.69, 0.02], [0.06, 0.02, -0.84]]}], "infrared_active_frequencies_cm-1": [137, 194, 250, 262, 350, 389, 714, 861, 1110, 1450], "permittivity_that_each_adds": [1.34, 0.9, 0.33, 0.11, 1.09, 0.16, 0.0, 0.03, 0.0, 0.33], "other_optical_frequencies_cm-1": [108, 130, 201, 215, 277, 320, 710, 891, 1112, 1419], "highest_polar_longitudinal_frequency_cm-1": 1591}, "measured": ["The measured refractive index is 1.45, for light polarised along c (quoted by Swanson et al., NBS Monograph 25, Section 11, 1974).", "The measured refractive index is 1.605, for light polarised in the basal plane (quoted by Swanson et al., NBS Monograph 25, Section 11, 1974).", "An index that is measured with visible or near-infrared light lies above its long-wavelength limit, and the more so the nearer the light is to the gap.", "Measured: refractive index 1.605 (eitelite, at 589 nm, in the basal plane).", "Measured: refractive index 1.45 (eitelite, at 589 nm, along c).", "Measured: refractive index 1.594 (at 589 nm, in the basal plane)."], "structure": {"cell": {"a": 4.929, "c": 16.25}, "sites": [["Na", "6c", 0, 0, 0.1979], ["Mg", "3a", 0, 0, 0], ["C", "6c", 0, 0, 0.4097], ["O", "18f", 0.0432, 0.451, 0.2556]], "relaxed_in": "r²SCAN", "starting_structure": "a measured one from the Crystallography Open Database"}, "ground_state": {"method": "r²SCAN", "program": "dft", "energy_above_hull_meV_per_atom": 0, "magnetic_order": "none"}, "notes_on_the_results": {"notes": ["Of the 4.31 that the ions add to the mean permittivity, 1.34 comes from the vibration at 137 cm⁻¹ (kinetic energy 51% O and 44% Na), 1.09 from that at 350 cm⁻¹ (57% Mg and 39% O) and 0.90 from that at 194 cm⁻¹ (62% Na and 30% O). The polar vibrations' mean frequency, weighted by what each adds and taken over inverse squares, is 196 cm⁻¹.", "The lowest optical vibration's kinetic energy is 81% O and 10% C, and the highest one's 74% C and 26% O.", "The structure's symmetry forbids piezoelectricity."]}, "run_times": {"this_property": ["r²SCAN DFPT Γ-point phonons, permittivity and Born charges with their ground state (11 atoms, 98 k-points, further k-points of its own for the field's response): 14 s on 16 vCPUs (AMD EPYC)."]}}